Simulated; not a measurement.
{"material": "amorphous Al₅₂B₃₅P₁₃ oxide", "nominal_atomic_percent": {"Al": 19.77, "B": 13.31, "O": 61.98, "P": 4.94}, "how_its_cells_were_made": "The learned potential PET-MAD-S 1.6 cooled 6 melts of about 100 atoms (starting temperature 3500 to 3900 K) at 97 to 110 K/ps, with its pressure corrected to DFT's, to 45% of their starting temperature, and then to 300 K in a few ps. VASP, in r²SCAN+rVV10 without spin, then relaxed each glass's atoms and volume at 0 K. Springs kept the hot anions from pairing. So fast a quench leaves more disorder than a real glass has, and the composition may really crystallise or unmix.", "cell": "Number 2 of 6. One cell's values scatter about the glass's.", "atoms_in_the_cell": {"Al": 20, "B": 13, "O": 62, "P": 5}, "structure": {"method": "A learned potential's quench, last relaxed in r²SCAN+rVV10 by our DFT code.", "cubic_cell_side_angstrom": 10.702, "positions_angstrom": {"Al": [[6.24, 6.3, 4.95], [0.96, 1.33, 7.87], [1.75, 9.06, 9.23], [6.67, 5.89, 8.29], [5.65, 0.91, 10.45], [2.11, 0.62, 10.59], [1.12, 3.96, 0.88], [7.48, 4.05, 6.03], [0.03, 3.89, 3.51], [0.97, 4.5, 6.61], [5.46, 10.06, 2.75], [4.22, 7.59, 8.84], [6.93, 8.84, 9.26], [4.18, 10.68, 8.41], [4.65, 3.72, 1.37], [2.82, 5.85, 0.42], [1.75, 8.42, 4.38], [9.16, 0.81, 9.63], [3.1, 8.44, 1.32], [0.14, 6.31, 9.44]], "B": [[9.22, 4.87, 7.85], [1.28, 6.36, 2.7], [7.99, 4.31, 3.27], [5.74, 3.42, 9.49], [0.14, 2.65, 10.06], [0.18, 10.24, 6.02], [1.91, 1.93, 2.65], [7.55, 0.65, 1.16], [6.98, 9.09, 5.03], [4.17, 1.79, 3.32], [9.83, 0.12, 1.58], [1.4, 10.3, 2.37], [2.97, 2.39, 7.24]], "O": [[8.55, 0.4, 2.02], [0.7, 5.14, 2.35], [9.95, 9.31, 6.58], [4.07, 6.62, 7.41], [6.0, 2.37, 8.54], [2.26, 5.58, 6.19], [10.61, 5.17, 7.96], [3.02, 7.86, 5.47], [4.96, 2.73, 2.73], [0.95, 7.0, 3.81], [3.86, 0.81, 10.03], [8.38, 5.61, 8.6], [0.35, 4.02, 5.13], [5.22, 5.4, 1.29], [5.23, 0.62, 7.02], [9.6, 6.86, 10.6], [2.3, 6.83, 1.83], [2.15, 9.26, 2.82], [10.23, 3.54, 0.12], [7.66, 10.03, 5.93], [2.85, 1.09, 7.56], [0.06, 10.4, 2.5], [6.52, 2.57, 6.06], [1.23, 0.03, 9.05], [4.48, 5.92, 5.04], [6.67, 9.59, 3.85], [8.06, 8.87, 10.61], [8.88, 3.89, 6.99], [1.32, 5.37, 10.37], [10.17, 0.27, 0.28], [9.06, 8.0, 2.09], [5.97, 7.4, 8.96], [2.83, 2.23, 3.57], [2.14, 9.48, 0.24], [0.84, 2.71, 2.39], [8.6, 0.15, 8.12], [6.74, 7.87, 5.51], [4.67, 8.91, 1.77], [1.04, 9.75, 5.15], [3.56, 7.23, 10.41], [9.06, 3.54, 3.26], [6.22, 0.41, 1.42], [1.47, 2.34, 10.4], [0.9, 7.69, 8.81], [7.37, 4.75, 4.42], [7.45, 4.72, 2.05], [8.03, 8.5, 7.91], [4.19, 2.96, 6.9], [3.0, 4.17, 1.02], [5.82, 10.2, 9.31], [5.74, 4.69, 9.2], [5.46, 2.83, 0.01], [3.41, 9.11, 8.45], [4.48, 0.53, 3.59], [1.77, 3.05, 7.37], [6.57, 5.44, 6.6], [2.08, 0.76, 1.82], [10.28, 2.04, 8.94], [6.31, 6.71, 3.15], [7.66, 1.14, 10.55], [0.16, 0.8, 6.46], [7.22, 6.78, 0.75]], "P": [[8.56, 9.67, 7.12], [6.52, 5.97, 1.87], [5.51, 2.09, 7.06], [8.63, 7.67, 0.73], [3.45, 6.49, 6.01]]}}, "density": {"method": "The volume that VASP's r²SCAN+rVV10 gave after the learned potential's quench.", "known_error": "It was 4% from the measured density (root mean square) in 45 oxide glasses and dense films.", "g_per_cm3": 2.48}, "thermal_conductivity": {"method": "Calculated by the harmonic theory of Allen and Feldman, in r²SCAN+rVV10 without spin, by our plane-wave PAW DFT code. That relaxed the cell's atoms again at its volume, to 0.003 eV/Å, and found its force constants by perturbation theory, at 500 eV and Γ. They were interpolated to 4×4×4 wavevectors, with the long-ranged forces of the Born charges. A mode's diffusivity sums its couplings to the others by the heat flux, and we gave that sum's delta function a Gaussian's standard deviation of 1.7 meV, which is four spacings of the lower half of the modes. The modes have Bose–Einstein statistics, and the structure is frozen at every temperature. Anharmonicity, the long free paths of sound waves, any electrons' heat and a film's interfaces are left out.", "known_error": "It usually reads low, and it failed its check on films. For about 55 bulk oxide glasses at room temperature, it gave a median 0.8 of the measured value, and 0.65 to 1.1 for eight in ten. About a quarter of those were measured as diffusivities, which we multiplied by our own heat capacities. For 19 oxide and nitride films the median was 0.8 too, but that range was 0.5 to 1.6, and it predicted the changes between one laboratory's films no better than assuming none. In–Zn and In–Ga–Zn oxides read 0.45 to 0.75, and no oxide of Hf or Zr could be checked. Other temperatures are nearly unchecked, and the cold values can be much lower still, as Si₃N₄'s was at 100 K.", "at_300_k_w_per_m_k": 0.803, "along_x_y_and_z_at_300_k_w_per_m_k": [0.88, 0.808, 0.722], "by_temperature_w_per_m_k": {"100 K": 0.369, "150 K": 0.53, "200 K": 0.649, "250 K": 0.737, "300 K": 0.803, "400 K": 0.892, "500 K": 0.946, "600 K": 0.982}}, "dielectric_response": {"method": "Perturbation theory in r²SCAN+rVV10 by our DFT code, on a shifted 2×2×2 mesh, with the ions' part from the harmonic modes at Γ. One soft mode can dominate that part in a cell.", "known_error": "These weren't themselves checked against measurements. In 356 oxide cells both constants were a median 2% above those of a method in VASP, whose static constant erred by about 25% against measured oxides. That one was 1.6 to 1.8 times too high for five of nine films with much La or Zr, and only 0.4 to 0.6 of the four highest measured constants, those of Nb₂O₅, SrTa₂O₆, LaLuO₃ and a bismuth borate.", "electronic_dielectric_constant": 2.39, "static_dielectric_constant": 5.3, "mean_born_charges_e": {"Al": 2.75, "B": 2.1, "O": -1.61, "P": 3.48}}, "run_times": ["r²SCAN+rVV10 relaxation, perturbation theory with a field and Allen–Feldman sums in our DFT code (100 atoms): 332 s on 16 vCPUs (AMD EPYC)."]}